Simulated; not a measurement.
{"formula": "La4RhSn8", "space_group": "Pmm2", "property": "Mössbauer parameters", "of": {"nucleus": "119Sn"}, "method": {"name": "r²SCAN", "program": "dft", "known_error": "In our tests its isomer shifts missed 27 measured ones by 0.12 mm/s on average, and its splittings were typically a quarter off, and too large for tin(II)."}, "notes": ["The parameters are for atoms at rest. Velocities are for the γ ray of 23.87 keV. The splitting has the sign of eQVzz, for the excited level's tabulated quadrupole moment Q of −132 mb (Stone, IAEA, INDC(NDS)-0833, 2021). A site's number counts its element's sites in the structure's order.", "The isomer shift is against CaSnO₃ or SnO₂, from the density at the nucleus by a straight line that is fitted to the measured shifts of 27 sites. How well it ranks similar crystals hasn't been tested.", "Spin–orbit coupling is left out, which can move the gradients at and beside Sn. In our tests it moved some heavy elements' by next to nothing, and Bi's in Bi₂Se₃ by over half.", "Where the asymmetry is near 1, the signs and Vzz's axis say little."], "structure": {"cell": {"a": 4.503, "b": 4.599, "c": 17.911}, "sites": [["La", "1a", 0, 0, 0], ["La", "1b", 0, 0.5, 0.4955], ["La", "1c", 0.5, 0, 0.205], ["La", "1d", 0.5, 0.5, 0.7093], ["Rh", "1a", 0, 0, 0.791], ["Sn", "1a", 0, 0, 0.3527], ["Sn", "1a", 0, 0, 0.6465], ["Sn", "1b", 0, 0.5, 0.1563], ["Sn", "1b", 0, 0.5, 0.8644], ["Sn", "1c", 0.5, 0, 0.5434], ["Sn", "1c", 0.5, 0, 0.8646], ["Sn", "1d", 0.5, 0.5, 0.0488], ["Sn", "1d", 0.5, 0.5, 0.348]], "relaxed_in": "r²SCAN", "starting_structure": "a calculated one from the Alexandria database"}, "values": {"sites": {"Sn1": {"isomer_shift_mm_per_s": 2.26, "quadrupole_splitting_mm_per_s": 1.83, "Vzz_1e21_V_per_m2": -22.0, "asymmetry": 0.04, "Vzz_axis": "along c"}, "Sn2": {"isomer_shift_mm_per_s": 1.86, "quadrupole_splitting_mm_per_s": -0.66, "Vzz_1e21_V_per_m2": 7.48, "asymmetry": 0.63, "Vzz_axis": "along a"}, "Sn3": {"isomer_shift_mm_per_s": 2.22, "quadrupole_splitting_mm_per_s": 1.6, "Vzz_1e21_V_per_m2": -18.0, "asymmetry": 0.68, "Vzz_axis": "along b"}, "Sn4": {"isomer_shift_mm_per_s": 1.99, "quadrupole_splitting_mm_per_s": -2.13, "Vzz_1e21_V_per_m2": 24.6, "asymmetry": 0.52, "Vzz_axis": "along a"}, "Sn5": {"isomer_shift_mm_per_s": 2.23, "quadrupole_splitting_mm_per_s": 1.52, "Vzz_1e21_V_per_m2": -17.9, "asymmetry": 0.34, "Vzz_axis": "along b"}, "Sn6": {"isomer_shift_mm_per_s": 2.0, "quadrupole_splitting_mm_per_s": -2.28, "Vzz_1e21_V_per_m2": 27.2, "asymmetry": 0.28, "Vzz_axis": "along b"}, "Sn7": {"isomer_shift_mm_per_s": 2.18, "quadrupole_splitting_mm_per_s": 1.48, "Vzz_1e21_V_per_m2": -16.1, "asymmetry": 0.85, "Vzz_axis": "along b"}, "Sn8": {"isomer_shift_mm_per_s": 2.25, "quadrupole_splitting_mm_per_s": 2.01, "Vzz_1e21_V_per_m2": -24.3, "asymmetry": 0.06, "Vzz_axis": "along c"}}, "mean_isomer_shift_mm_per_s": 2.12}, "ground_state": {"method": "r²SCAN", "program": "dft", "energy_above_hull_meV_per_atom": 32, "magnetic_order": "none"}, "notes_on_the_results": {"notes": ["By Löwdin's projections, Sn4's valence shell holds 1.40 s and 2.69 p electrons, of which the p orbital along the axis of Vzz holds 0.75 electrons, and the two across it 0.97 each on average; Sn6's valence shell holds 1.40 s and 2.66 p electrons, of which the p orbital along the axis of Vzz holds 0.73 electrons, and the two across it 0.96 each on average; Sn8's valence shell holds 1.49 s and 2.62 p electrons, of which the p orbital along the axis of Vzz holds 1.07 electrons, and the two across it 0.77 each on average. These counts move charge from anions to cations, so they compare only between sites with like neighbours, and to about 0.03 electron. In our tests such counts followed large changes of a gradient, but not always those of about 10%. In a few test crystals an s electron was worth about +3.6 mm/s of shift, and a p electron −0.4."]}, "run_times": {"this_property": ["r²SCAN single point with electric field gradients, 2 runs (13 atoms): 24 s (224 k-points) and 37 s (504 k-points) on 16 vCPUs (AMD EPYC).", "r²SCAN single point (13 atoms, 224 k-points): 51 s on 16 vCPUs (Intel Xeon).", "Together these used 30 vCPU-minutes."]}}